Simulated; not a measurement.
{"formula": "BaHfS3", "space_group": "Pm-3m", "property": "relaxed structure and formation energy", "method": {"name": "r²SCAN+rVV10", "program": "dft"}, "notes": ["A learned potential took the relaxation's first steps, and DFT finished it. No distortion of lower symmetry was looked for, except any that an order of spins or orbitals brings, so the crystal may be unstable against one.", "The values with spin–orbit coupling rest on a further run, with no atom moved. All the others leave it out.", "The hull is built from a list of measured and predicted phases of these elements, in the same method. Most of those were relaxed by a learned potential and then loosely by DFT, which in a few left the potential's cell as it was.", "In our tests the cohesive energies of 22 transition metals missed by 0.4 eV per atom on average, and a compound carries its elements' errors in proportion.", "The formation energy is relative to bcc Ba, hcp Hf and orthorhombic S₈.", "The relaxed crystal is itself among the listed phases, one from the Materials Project."], "caution": "Some of these results are doubtful; see the notes after them.", "structure": {"cell": {"a": 4.976}, "sites": [["Ba", "1a", 0, 0, 0], ["Hf", "1b", 0.5, 0.5, 0.5], ["S", "3c", 0, 0.5, 0.5]], "relaxed_in": "r²SCAN+rVV10", "before_relaxation": {"source": "a calculated one from the Alexandria database", "space_group": "Pm-3m", "cell": {"a": 5.011}, "sites": [["Ba", "1a", 0, 0, 0], ["Hf", "1b", 0.5, 0.5, 0.5], ["S", "3c", 0, 0.5, 0.5]]}}, "values": {"formation_energy_eV_per_atom": -2.135, "energy_above_hull_meV_per_atom": 29, "cohesive_energy_eV_per_atom": 5.76, "band_gap_eV": 0.98, "gap_is_direct": false, "least_direct_gap_eV": 1.39, "density_g_per_cm3": 5.55, "volume_Å3_per_atom": 24.63, "magnetic_order": "none", "formation_energy_with_spin_orbit_eV_per_atom": -2.133, "band_gap_with_spin_orbit_eV": 0.89, "least_direct_gap_with_spin_orbit_eV": 1.23, "dimensions_of_bonding": 3, "is_polar": false, "nearest_neighbours_Å": {"Hf–S": 2.49, "Ba–S": 3.52}, "neighbours": {"Ba": "12 S at 3.52 Å [BaS₁₂ cuboctahedron]", "Hf": "6 S at 2.49 Å [HfS₆ octahedron]", "S": "2 Hf at 2.49 Å (180° apart) and 4 Ba at 3.52 Å"}, "lowest_mixture_of_other_formulas": [{"formula": "Ba5Hf4S13", "space_group": "I4/mmm", "share_of_atoms": 0.88, "formation_energy_eV_per_atom": -2.181, "structure_is_from": "the Materials Project"}, {"formula": "HfS2", "space_group": "P-3m1", "share_of_atoms": 0.12, "formation_energy_eV_per_atom": -1.806, "structure_is_from": "the Materials Project"}], "energy_above_that_mixture_meV_per_atom": 1}, "notes_on_the_results": {"notes": ["Through its 12 S, Ba shares faces with 6 Ba and 8 Hf, and corners with 12 Ba. Through its 6 S, Hf shares faces with 8 Ba, and corners with 6 Hf (Hf–S–Hf 180°).", "The crystal lies 29 meV per atom above another structure of this formula, one from the Materials Project in space group Pnma. That structure has a formation energy of −2.164 eV per atom and 24.4 Å³ per atom, and is listed with 20 atoms in its primitive cell. On its own mesh of k-points, that structure's gap is 1.5 eV in r²SCAN+rVV10. The Materials Project or the COD lists a sample in that space group.", "No moments survive from a start with parallel spins.", "The band gap is indirect, from R to Γ. The least direct gap lies at Γ.", "At its size, the gap in r²SCAN+rVV10 is typically 20 to 40% too narrow, by our tests, and can be under half the real one."], "on_the_method": {"known_error": "On compounds with a large volume per atom in our tests, it missed measured formation enthalpies by 0.06 eV per atom and volumes by 1.7% on average. Its competing phases and elements may have used any of our builds. Put on one zero, their energies agreed within 0.13 meV per atom in nine of ten, but about one magnetic run in fifty ended in another state."}}, "run_times": {"relaxation_and_ground_state": ["The learned potential PET-MAD, first guess at the structure, which DFT may not use (5 atoms): 10 s on 4 vCPUs (Intel Xeon).", "r²SCAN+rVV10 single point, 3 runs (5 atoms): from 5 s (5×5×5 k-mesh) to 11 s (5×5×5 k-mesh, spin-polarised) on 4 vCPUs (Intel Xeon), summing to 23 s.", "r²SCAN+rVV10 relaxation (5 atoms, 5×5×5 k-mesh, 4 steps): 11 s on 4 vCPUs (Intel Xeon).", "r²SCAN+rVV10 single point with band energies, 2 runs (5 atoms, 256 k-points): 10 s (bands at 16 k-points) and 16 s (bands at 73 k-points) on 4 vCPUs (Intel Xeon).", "r²SCAN+rVV10+SOC single point with band energies (5 atoms, 5×5×5 k-mesh, bands at 10 k-points): 15 s on 4 vCPUs (Intel Xeon).", "Together these used 5.7 vCPU-minutes."]}}